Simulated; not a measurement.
{"material": "Cu2TiIn", "space_group": "Fm-3m (225)", "method": "Plane-wave PAW DFT in our DFT code, on a perfect, fully ordered crystal, which may really be disordered, or stable only at another pressure or temperature. The main method, r²SCAN, relaxed it at 0 K within its space group, and searched its primitive cell for a lower electronic or magnetic state. Its Fermi surface is in r²SCAN, PBEsol, LAK (the meta-GGA of Lebeda, Aschebrock and Kümmel), HSE06 and r²SCAN with spin–orbit coupling, all from that structure and any moments, with no further search. Spin–orbit coupling is left out unless it's named. The interpolated bands were cut into sheets at a row of energies, for a thermal mean at 295 K, and Chambers's formula was summed over the electrons' semiclassical orbits on them, without magnetic breakdown. Except in any section on phonons, the scattering isn't calculated. Every state is assumed to have either the same mean free path λ or the same relaxation time, whose size then cancels from the weak-field Hall coefficient.", "definitions": "The Hall tensor R is that of E = (R B) × J, and is negative for electrons. Its mean is a third of its trace. The Hall density is 1/|eR|, from that mean, and counts the carriers only for a single round pocket. ρλ is the resistivity times an equal path, and its mean is that of the mean conductivity. The Hall mobility is the size of the mean R over the mean resistivity, so in an anisotropic metal it mixes directions. It's left out where the anisotropy is extreme, or puts it above the mobility for every choice of axes. The ballistic conductance is per area of the named plane. x lies along a, y in the plane of a and b, and z at right angles to both.", "tests": "Our tests, as shares of a Hall tensor's largest component (or of 0.5e-10 m³/C, if that is more), for assumed scattering: in the main method, finer meshes and sheets moved about 4,000 metals' tensors at 0 K by a median 0.3%, about one in 100 by over 10%, and the worst by 56%. Our own sum over the triangles stands in for the orbits where the usual sheets failed, where ρλ differs over tenfold between directions, or where the tensors at 0 and 295 K lie very far apart. In PBEsol, VASP with BoltzTraP2 repeated 131 cells of up to 8 atoms within a median 2.5% for equal paths and 5% for equal times, though a tenth were over about 20% off, and the worst 73%. The finer settings moved the mean transverse magnetoresistance at 100 T nm by a median 0.3% of itself and up to 20%, where it's over 0.001%. HSE06's k-mesh is twice as coarse as the others', and neither it nor the phonons' meshes were tested.", "lab_check": "Our Hall coefficients missed their lab check, which was fixed beforehand for equal paths. In 15 nonmagnetic compounds at room temperature, two of them silicides and none an aluminide, the main method's differed from the measured ones by a median 59%, with one sign wrong, and 5 of 14 elements' signs were wrong too. For equal times the compounds' differed by 57%, with no sign wrong. With the phonons' own scattering they differed by 39%, with no sign wrong, in the 14 that gave a value. Most of the measurements are of films or were read off figures, and three doubtful ones were left out. Other studies of three of our worst misses, which we looked for only afterwards, differ from those used by up to tenfold and lie nearer to ours, so these figures may overstate our errors up to twofold.", "series": ["Crystals in Fm-3m with 2 Cu, 1 In and 1 X in the primitive cell: Hall coefficients"], "doubts": ["Some of these results are doubtful; see the notes after them."], "with_the_phonons'_scattering": {"method": "The linearised Boltzmann equation was solved at 295 K, at each functional's own 0 K lattice and without spin–orbit coupling, with harmonic phonons and their couplings from density-functional perturbation theory. It leaves out thermal expansion, anharmonicity, defects and all other scattering. The mean free path is ρλ over the resistivity, averaged over three axes.", "by_method": {"r²SCAN": {"Hall_coefficient_1e-10_m3_C": -2.36, "resistivity_uohm_cm": 18.6, "mean_free_path_nm": 6.64, "Hall_mobility_cm2_V_s": 13.0, "cell_lengths_A": [6.199, 6.199, 6.199]}, "PBEsol": {"Hall_coefficient_1e-10_m3_C": -2.31, "resistivity_uohm_cm": 18.7, "mean_free_path_nm": 6.53, "Hall_mobility_cm2_V_s": 12.0, "cell_lengths_A": [6.163, 6.163, 6.163]}, "RPBE": {"Hall_coefficient_1e-10_m3_C": -2.59, "resistivity_uohm_cm": 20.9, "mean_free_path_nm": 6.14, "Hall_mobility_cm2_V_s": 12.0, "cell_lengths_A": [6.328, 6.328, 6.328]}}, "the_resistivity's_lab_check": "This method missed its lab check. At room temperature the main method differed from the measured phonon-limited resistivities of 10 compounds by a factor of 1.6 on average (7 too low). Studies of one compound can differ by 70%. It differed from 16 less certain values, most of which include defects' resistance, by a factor of 1.9 on average (15 too low)."}, "Hall_coefficient_at_295_K_for_assumed_scattering_1e-10_m3_C": {"r²SCAN": {"equal_mean_free_paths": -2.25, "equal_relaxation_times": -2.34}, "PBEsol": {"equal_mean_free_paths": -2.19, "equal_relaxation_times": -2.31}, "LAK": {"equal_mean_free_paths": -2.21, "equal_relaxation_times": -2.28}, "HSE06": {"equal_mean_free_paths": -2.14, "equal_relaxation_times": -2.2}, "r²SCAN with spin–orbit coupling": {"equal_mean_free_paths": -2.25, "equal_relaxation_times": -2.34}}, "its_mean_for_equal_paths": {"sign": "All 5 methods with a value have it negative, though they share that assumption.", "range_across_methods_1e-10_m3_C": 0.11, "as_percent_of_their_mean_size": 5.0}, "from_that_mean": {"r²SCAN": {"sign": "as of electrons", "Hall_density_1e22_per_cm3": 2.78, "Hall_density_per_atom": 0.413, "Hall_mobility_for_each_nm_of_path_cm2_V_s": 1.82}, "PBEsol": {"sign": "as of electrons", "Hall_density_1e22_per_cm3": 2.85, "Hall_density_per_atom": 0.425, "Hall_mobility_for_each_nm_of_path_cm2_V_s": 1.77}, "LAK": {"sign": "as of electrons", "Hall_density_1e22_per_cm3": 2.83, "Hall_density_per_atom": 0.421, "Hall_mobility_for_each_nm_of_path_cm2_V_s": 1.78}, "HSE06": {"sign": "as of electrons", "Hall_density_1e22_per_cm3": 2.92, "Hall_density_per_atom": 0.435, "Hall_mobility_for_each_nm_of_path_cm2_V_s": 1.72}, "r²SCAN with spin–orbit coupling": {"sign": "as of electrons", "Hall_density_1e22_per_cm3": 2.78, "Hall_density_per_atom": 0.413, "Hall_mobility_for_each_nm_of_path_cm2_V_s": 1.82}}, "by_band_in_r²SCAN_for_equal_paths": {"about": "The bands near the Fermi level, upwards in energy, but for those with next to no part. Two that a screw axis sticks together on a face of the zone count as one.", "bands": [{"percent_of_the_conductivity": 100.0, "part_of_the_mean_Hall_coefficient_1e-10_m3_C": -2.25}]}, "magnetoresistance": {"about": "The rise of the resistivity in a field, in % and to no finer than 0.001, for equal paths. It depends only on the field times the path. A mean is over fields and currents along x, y and z. These values have no lab check.", "transverse_mean": {"r²SCAN": {"100 T nm": 0.18, "1000 T nm": 9.9}, "PBEsol": {"100 T nm": 0.18, "1000 T nm": 10.0}, "LAK": {"100 T nm": 0.17, "1000 T nm": 9.8}, "HSE06": {"100 T nm": 0.17, "1000 T nm": 9.9}, "r²SCAN with spin–orbit coupling": {"100 T nm": 0.18, "1000 T nm": 9.8}}, "longitudinal_mean": {"r²SCAN": {"100 T nm": 0.26, "1000 T nm": 14.0}, "PBEsol": {"100 T nm": 0.26, "1000 T nm": 13.0}, "LAK": {"100 T nm": 0.26, "1000 T nm": 14.0}, "HSE06": {"100 T nm": 0.26, "1000 T nm": 14.0}, "r²SCAN with spin–orbit coupling": {"100 T nm": 0.26, "1000 T nm": 13.0}}}, "Fermi_surface": {"r²SCAN": {"rho_lambda_1e-16_ohm_m2": 12.4, "mean_speed_1e5_m_s": 5.05, "ballistic_conductance_1e15_S_m2": {"(001)": 0.565, "(110)": 0.598, "(111)": 0.639}}, "PBEsol": {"rho_lambda_1e-16_ohm_m2": 12.4, "mean_speed_1e5_m_s": 4.72, "ballistic_conductance_1e15_S_m2": {"(001)": 0.566, "(110)": 0.601, "(111)": 0.64}}, "LAK": {"rho_lambda_1e-16_ohm_m2": 12.4, "mean_speed_1e5_m_s": 5.17, "ballistic_conductance_1e15_S_m2": {"(001)": 0.561, "(110)": 0.596, "(111)": 0.638}}, "HSE06": {"rho_lambda_1e-16_ohm_m2": 12.4, "mean_speed_1e5_m_s": 6.25, "ballistic_conductance_1e15_S_m2": {"(001)": 0.562, "(110)": 0.596, "(111)": 0.636}}, "r²SCAN with spin–orbit coupling": {"rho_lambda_1e-16_ohm_m2": 12.4, "mean_speed_1e5_m_s": 5.05, "ballistic_conductance_1e15_S_m2": {"(001)": 0.565, "(110)": 0.598, "(111)": 0.639}}}, "at_0_K": {"Hall_coefficient_1e-10_m3_C": {"r²SCAN": {"equal_mean_free_paths": -2.23, "equal_relaxation_times": -2.31}}, "largest_change_of_a_component_with_finer_meshes_and_sheets_in_r²SCAN": {"equal_mean_free_paths": {"1e-10_m3_C": 0.002, "percent_of_the_largest_component": 0.1}, "equal_relaxation_times": {"1e-10_m3_C": 0.001, "percent_of_the_largest_component": 0.0}}}, "copper_calculated_likewise": {"Hall_coefficient_at_295_K_1e-10_m3_C": {"with_the_phonons'_scattering": {"r²SCAN": -0.399, "PBEsol": -0.389, "RPBE": -0.477}, "equal_mean_free_paths": {"r²SCAN": -0.357, "PBEsol": -0.358, "LAK": -0.35, "HSE06": -0.375}, "equal_relaxation_times": {"r²SCAN": -0.452, "PBEsol": -0.453, "LAK": -0.444, "HSE06": -0.472}}, "transverse_magnetoresistance_at_100_T_nm_percent": {"r²SCAN": 0.027, "PBEsol": 0.027, "LAK": 0.027, "HSE06": 0.028}}, "structure_in_r²SCAN": {"conventional_cell": {"lengths_A": [6.1989, 6.1989, 6.1989], "angles_deg": [90.0, 90.0, 90.0]}, "primitive_vectors_A": [[0.0, 3.0994, 3.0994], [3.0994, 0.0, 3.0994], [3.0994, 3.0994, 0.0]], "fractional_sites": [["Cu", 0.25, 0.25, 0.25], ["Cu", 0.75, 0.75, 0.75], ["Ti", 0.0, 0.0, 0.0], ["In", 0.5, 0.5, 0.5]]}, "notes_on_the_results": {"doubts": ["In HSE06 the program warned of a possible lower state, with a gap or unpaired spins, though true metals can get that warning too. None was searched for."]}, "run_times": ["r²SCAN relaxation of the crystal, with a search for lower electronic states, in our DFT code (4 atoms): 66 s on 32 vCPUs (Intel Xeon).", "r²SCAN Fermi sheets at 295 K, with their orbits in a magnetic field, in our DFT code (4 atoms): 68 s on 16 vCPUs (Intel Xeon).", "r²SCAN Fermi sheets at 0 K, with their orbits in a magnetic field, in our DFT code, 2 runs (4 atoms): 11 to 13 s each on 16 vCPUs (AMD EPYC, AMD EPYC 9755).", "PBEsol Fermi sheets at 295 K, with their orbits in a magnetic field, in our DFT code (4 atoms): 73 s on 16 vCPUs (Intel Xeon).", "LAK Fermi sheets at 295 K, with their orbits in a magnetic field, in our DFT code (4 atoms): 35 s on 16 vCPUs (AMD EPYC).", "HSE06 Fermi sheets at 295 K, with their orbits in a magnetic field, in our DFT code (4 atoms): 49 s on 16 vCPUs (AMD EPYC 9755).", "r²SCAN with spin–orbit coupling Fermi sheets at 295 K, with their orbits in a magnetic field, in our DFT code (4 atoms): 73 s on 16 vCPUs (Intel Xeon).", "r²SCAN phonons and their Hall coefficient, in our DFT code (4 atoms): 592 s on 32 vCPUs (AMD EPYC 9755).", "PBEsol relaxation of the crystal, with a search for lower electronic states, in our DFT code (4 atoms): 40 s on 32 vCPUs (Intel Xeon).", "PBEsol phonons and their Hall coefficient, in our DFT code (4 atoms): 376 s on 32 vCPUs (AMD EPYC 9755).", "RPBE relaxation of the crystal, with a search for lower electronic states, in our DFT code (4 atoms): 22 s on 32 vCPUs (AMD EPYC).", "RPBE phonons and their Hall coefficient, in our DFT code (4 atoms): 236 s on 32 vCPUs (AMD EPYC)."]}